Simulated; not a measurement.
{"formula": "NiFe2O4", "space_group": "Imma", "property": "effective masses", "method": {"name": "r²SCAN+U without spin–orbit coupling or phonons, as the bare bands' conductivity masses, averaged over each edge's carriers at 300 K", "program": "The DFT code and BoltzTraP2 26.3.1", "known_error": "We have no test on magnets, whose masses depend strongly on the functional and the U."}, "notes": ["A carrier's mass is the harmonic mean over directions.", "The distance to the next band is the least at one k-point, among the states within 0.1 eV of the edge.", "A density-of-states mass is that of one band with both spins which would hold as many carriers.", "The moments are held in their order, which a real crystal may have lost at 300 K. Another order, even of nearly the same energy, can halve or double a heavy mass.", "These masses can depend strongly on the U, and with the same U two codes differed by a quarter in one of our tests. Real carriers in such a crystal may hop as small polarons, which are left out.", "The remaining notes are on the crystal's structure and ground state.", "In our tests on oxides, the gap in r²SCAN with a U missed measured ones by 0.5 eV on average, and was about as often too wide as too narrow.", "r²SCAN+U can choose the wrong magnetic order, or give one to a crystal that really has none."], "structure": {"cell": {"a": 5.931, "b": 5.904, "c": 8.333}, "sites": [["Ni", "4a", 0, 0, 0], ["Fe", "4c", 0.25, 0.25, 0.25], ["Fe", "4e", 0, 0.25, 0.6211], ["O", "8h", 0, 0.0145, 0.2481], ["O", "8i", 0.2411, 0.25, 0.0095]], "relaxed_in": "r²SCAN+U (U = 2.4 eV on Ni and 2.5 eV on Fe)", "starting_structure": "a calculated one from the Materials Project"}, "values": {"electron_mass_mₑ": 2.6, "electron_masses_by_direction_mₑ": {"along a": 1.1, "along b": 3.9, "along c": 38}, "electron_density_of_states_mass_mₑ": 2.5, "effective_density_of_conduction_states_at_300_K_per_cm3": 9.9e+19, "conduction_bottom_at": "Γ", "distance_to_the_next_conduction_band_of_its_spin_eV": 0.33, "distance_to_the_conduction_bottom_of_the_other_spin_eV": 0.67, "hole_mass_mₑ": 1.7, "hole_masses_by_direction_mₑ": {"along a": 1.3, "along c": 1.9, "along b": 2.0}, "hole_density_of_states_mass_mₑ": 1.1, "effective_density_of_valence_states_at_300_K_per_cm3": 3e+19, "valence_top_at": "Γ", "distance_to_the_next_valence_band_of_its_spin_eV": 0.0, "distance_to_the_valence_top_of_the_other_spin_eV": 0.65}, "ground_state": {"method": "r²SCAN+U", "program": "dft", "energy_above_hull_meV_per_atom": 0, "magnetic_order": "ferrimagnetic"}, "run_times": {"this_property": ["r²SCAN+U single point with band energies, 5 runs (14 atoms, 300 k-points, spin-polarised): from 15 s (bands at 64 k-points) to 31 s (bands at 282 k-points) on 16 vCPUs (AMD EPYC), summing to 2.1 min.", "BoltzTraP2, band interpolation and Boltzmann transport (14 atoms, 6 bands, 557 irreducible k-points): 12 s on 4 vCPUs (AMD EPYC).", "Together these used 35 vCPU-minutes."]}}